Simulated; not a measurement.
{"formula": "La2Ni15Al2", "space_group": "R-3m", "property": "orbital make-up of the electronic states", "method": {"name": "r²SCAN, with Löwdin's projections of the states", "program": "our DFT code", "known_error": "In our tests on 61 crystals, our DFT code and VASP agreed within 0.05 eV on a centre and 1 point on a share nine times in ten, but another choice of orbitals often changes a share by 10 to 60% of itself, and typically moves a centre by 0.1 eV, or by 0.3 for an early metal's d and 0.7 for a metal's p."}, "notes": ["Our DFT code projects the states on free atoms' orbitals, made orthogonal by Löwdin's method, and our own script averages over energy, so counts and shares are approximate.", "A shell's centre is the mean energy of the middle 80% of its filled states, over all its element's atoms, and its marks are the means around their 10% and 90% points. Its count includes its share of the bonds, so a formally empty shell has one too.", "Energies are from the Fermi level, and states are counted down to −12 eV, or −17 for La 5d and Al 3p. A shell may have gaps between its marks, so its centre is a mean and needn't be a level. Weight in a distant band can pull a mark far out, and the centre too.", "Densities of states are of both spins, and are converged to about 5%, except beside narrow peaks and in dips. Those at the Fermi level are averaged over about 0.1 eV, so beside a steep edge they take in its tail.", "The rest of the states lies in shells that aren't named, such as most elements' outer s, or in no orbital, as between the atoms. Most metals' empty p shells aren't projected on, so their neighbours' counts and shares take in part of that weight.", "The d shell of La is wide enough to take in part of the neighbours' states, so its weight in the filled states and at the Fermi level can be too high.", "The f shell of La is empty in the free atom, so its count is mixed in from other states, and its weight in the filled states and at the Fermi level depends much on the projection."], "caution": "The crystal's structure or ground state is in some doubt; see the notes after the results.", "structure": {"cell": {"a": 8.351, "c": 12.322}, "sites": [["La", "6c", 0, 0, 0.3518], ["Ni", "9d", 0.5, 0, 0.5], ["Ni", "18f", 0.2875, 0, 0], ["Ni", "18h", 0.1626, 0.8374, 0.1768], ["Al", "6c", 0, 0, 0.1023]], "relaxed_in": "r²SCAN", "starting_structure": "a calculated one from the Alexandria database"}, "values": {"filled_shells": {"La 5d": {"electrons_per_atom": 2.5, "centre_eV": -2.82, "lower_mark_eV": -5.2, "upper_mark_eV": -0.8}, "La 4f": {"electrons_per_atom": 0.2, "centre_eV": -1.83, "lower_mark_eV": -3.7, "upper_mark_eV": -0.4}, "Ni 3d": {"electrons_per_atom": 8.8, "centre_eV": -2.02, "lower_mark_eV": -3.7, "upper_mark_eV": -0.6}, "Al 3p": {"electrons_per_atom": 2.4, "centre_eV": -4.51, "lower_mark_eV": -7.3, "upper_mark_eV": -1.6}}, "states_at_the_fermi_level_per_eV_per_atom": 0.85, "mean_states_per_eV_per_atom_in_ranges_from_the_fermi_level": {"−1.5 to 0 eV": 1.86, "−0.3 to 0 eV": 0.97, "0 to 0.3 eV": 0.94, "0 to 1.5 eV": 0.59}, "shares_at_the_fermi_level_percent": {"Ni 3d": 82, "La 5d": 5, "Al 3p": 3, "La 4f": 1, "the rest": 10}, "states_at_the_fermi_level_per_eV_per_atom_of_its_element": {"La 5d": 0.38, "La 4f": 0.054, "Ni 3d": 0.88, "Al 3p": 0.28}}, "ground_state": {"method": "r²SCAN", "program": "our DFT code", "energy_above_hull_meV_per_atom": 79, "magnetic_order": "ferromagnetic"}, "notes_on_the_results": {"notes": ["Within 1.5 eV of the Fermi level the density of states, per eV and atom and averaged over about 0.1 eV, is highest (2.75) at −1.00 eV. Within 1.5 eV of the Fermi level it is lowest (0.42) at +0.70 eV.", "The remaining notes are on the crystal's structure and ground state.", "DFT often gives a metal weak moments that the real one lacks, so this one's may not be real."]}, "run_times": {"this_property": ["Our DFT code, r²SCAN single point with density of states (19 atoms, 6×6×6 k-mesh, 11×11×11 k-mesh for the density of states, spin-polarised): 3.5 min on 16 vCPUs (Intel Xeon)."]}}